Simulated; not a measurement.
{"conductor": "Au (fcc)", "boundary": "Σ29 (423)[11-2] symmetric tilt boundary", "disorientation_deg": 46.4, "series": ["The resistance of grain boundaries in Au (fcc): symmetric tilt about [11-2]", "The resistance of the Σ29 (423)[11-2] symmetric tilt boundary in cubic conductors"], "method": "Landauer transmission at zero bias between two semi-infinite perfect crystals, from plane-wave PAW DFT in our DFT code, in r²SCAN, PBEsol, LAK (the meta-GGA of Lebeda, Aschebrock and Kümmel) and PBEsol+SOC (with spin–orbit coupling), all on one structure. The junction's potential comes from a slab of 128 atoms, with about 15 Å or more of each crystal, k-points that span 38 Å or more, a Gaussian smearing of 0.1 eV and no search for lower electronic states. Each crystal's potential comes from a bulk run of its own. The plane waves fade out smoothly around 420 eV in r²SCAN, 330 eV in PBEsol, 570 eV in LAK and 330 eV in PBEsol+SOC. The conductance per area, G, is averaged over the electrons' energies at 300 K, with the atoms at rest, and is summed over 929 inequivalent k-points in r²SCAN, which the program refined. With G₁ and G₂ the perfect crystals' ballistic conductances, the specific resistance is 1/G − (1/G₁ + 1/G₂)/2, a formula that takes the arriving electrons' directions to be randomised. 1 fΩ m² is 10⁻¹⁵ Ω m². In r²SCAN, PBEsol, LAK and PBEsol+SOC we left out the program's second self-consistent run, at 300 K and on refined k-points.", "structure_found_by": "The clean boundary is flat, ordered and at 0 K. 1,046 trials on interatomic potentials, ranked by the learned potential PET-MAD, proposed its forms. r²SCAN relaxed the best in a periodic bicrystal, whose boundaries are about 13 Å apart, and this is the lowest that ended soundly, or the simplest that ties with it. It was then set between two perfect crystals at r²SCAN's lattice, which were held at the offset of that bicrystal's grains, and r²SCAN relaxed the 20 Å between them again, in a slab with about 7 Å or more of each.", "tests": "On 15 ordered grain boundaries in 11 conductors, 25 Å of each crystal in the slab changed the resistance by at most 0.5%. Relaxing a region about 10 Å thicker around each of those boundaries changed its resistance by at most 2%. As a second code, SIESTA with TBtrans repeated 200 of our smaller ordered boundaries in PBEsol, on the same structures and by the same formula. Of those, 95 had a guest, and 183 were drawn at random. It gave no result on 2 more. Our DFT code's whole resistance differed from SIESTA's by a median 1.3%, and by at most 20%.", "lab_check": "This method missed its lab check. As a share of what measured polycrystals show for each boundary crossed, which is itself uncertain by up to twofold, the median resistance of clean coincidence boundaries was about 90% in Al, 20% in Cu and 20% in Ni. Against less certain measurements it was about 50% in Au and 80% in Mo. Aluminium's coherent twin resisted 9 times as much as in its one measurement, in each of two programs. Earlier studies by this method missed too, as real boundaries in bulk metals resisted more than the calculated ones.", "results": {"r²SCAN": {"specific_resistance_fOhm_m2": 0.309, "conductance_per_fOhm_m2": 0.6828, "perfect_crystal's_ballistic_conductance_per_fOhm_m2": 0.865, "percent_of_channels_reflected": 21.1, "program's_estimate_of_the_k_sum's_error_in_the_conductance_percent": 0.4}, "PBEsol": {"specific_resistance_fOhm_m2": 0.328, "conductance_per_fOhm_m2": 0.6719, "perfect_crystal's_ballistic_conductance_per_fOhm_m2": 0.862, "percent_of_channels_reflected": 22.0, "program's_estimate_of_the_k_sum's_error_in_the_conductance_percent": 0.5}, "LAK": {"specific_resistance_fOhm_m2": 0.289, "conductance_per_fOhm_m2": 0.6935, "perfect_crystal's_ballistic_conductance_per_fOhm_m2": 0.868, "percent_of_channels_reflected": 20.1, "program's_estimate_of_the_k_sum's_error_in_the_conductance_percent": 0.3}, "PBEsol+SOC": {"specific_resistance_fOhm_m2": 0.363, "conductance_per_fOhm_m2": 0.6558, "perfect_crystal's_ballistic_conductance_per_fOhm_m2": 0.861, "percent_of_channels_reflected": 23.8, "program's_estimate_of_the_k_sum's_error_in_the_conductance_percent": 0.5}}, "range_across_methods_as_percent_of_their_mean": 22.9, "resistivity_that_one_such_boundary_across_a_line_every_10_nm_would_add_uOhm_cm": {"r²SCAN": 3.09, "PBEsol": 3.28, "LAK": 2.89, "PBEsol+SOC": 3.63}, "copper_calculated_likewise": {"boundary": "Σ29 (423)[11-2] symmetric tilt boundary", "specific_resistance_fOhm_m2": {"r²SCAN": 0.252, "PBEsol": 0.249, "LAK": 0.261}, "this_boundary's_over_that": {"r²SCAN": 1.2, "PBEsol": 1.3, "LAK": 1.1}}, "the_boundary": {"about": "In r²SCAN, for the clean boundary in the periodic bicrystal. A bond joins atoms within 3.52 Å. An atom is disturbed if its neighbours lie, as a root mean square, over a tenth of the shortest bond from their places in either grain.", "lattice_constants_A": [4.124, 4.124, 4.124], "energy_J_m2": 0.362, "excess_volume_A3_per_A2": 0.36, "repeat's_area_A2": 45.8, "the_boundary's_plane_is": "a glide plane", "disturbed_atoms_per_nm2": 30.6, "net_bonds_missing_per_nm2": 21.8, "shortest_distances_A": {"bicrystal": {"Au–Au": 2.72}, "bulk": {"Au–Au": 2.92}}}, "its_electrons": {"method": "r²SCAN", "percent_reflected_at_0.15_eV_below_the_Fermi_level_at_it_and_0.15_eV_above": [21, 21, 22], "least_and_most_Bader_charge_e": {"between_the_crystals": {"Au": [-0.04, 0.01]}, "in_the_lower_crystal": {"Au": 0.0}}}, "structure": {"repeat_in_the_plane_A": [[5.0514, 0.0, 0.0], [1.6838, 9.0676, 0.0]], "lower_crystal": {"fills_the_heights_below_A": 3.243, "vectors_A": [[5.0514, 0.0, 0.0], [1.6838, 9.0676, 0.0], [-2.5257, -1.407, 0.3829]], "atoms_A": [["Au", 3.789, 6.801, 6.498]]}, "atoms_between_A": [["Au", 2.111, 8.987, 3.436], ["Au", 4.635, 7.586, 3.82], ["Au", 2.111, 6.18, 4.208], ["Au", 4.639, 4.779, 4.577], ["Au", 2.109, 3.366, 4.957], ["Au", 4.635, 1.949, 5.337], ["Au", 2.116, 0.548, 5.745], ["Au", 6.335, 8.214, 6.129], ["Au", 3.807, 6.821, 6.507], ["Au", 1.274, 5.402, 6.892], ["Au", 3.802, 3.995, 7.232], ["Au", 1.253, 2.583, 7.622], ["Au", 3.799, 1.164, 8.037], ["Au", 2.972, 8.863, 8.458], ["Au", 5.509, 7.448, 8.814], ["Au", 2.979, 6.054, 9.149], ["Au", 5.465, 4.594, 9.575], ["Au", 2.965, 3.206, 9.848], ["Au", 0.356, 1.806, 10.368], ["Au", 2.976, 0.379, 10.838], ["Au", 2.137, 8.142, 11.16], ["Au", 4.706, 6.668, 11.478], ["Au", 2.132, 5.257, 11.759], ["Au", 2.114, 2.529, 12.378], ["Au", 4.653, 3.973, 12.431], ["Au", 5.494, 8.507, 13.561], ["Au", 2.956, 7.063, 13.614], ["Au", 1.29, 0.723, 14.233], ["Au", 3.864, 2.134, 14.515], ["Au", 1.295, 3.608, 14.832], ["Au", 3.818, 4.913, 15.155], ["Au", 1.198, 6.34, 15.625], ["Au", 3.807, 7.74, 16.144], ["Au", 4.623, 0.06, 16.417], ["Au", 2.137, 1.52, 16.843], ["Au", 4.667, 2.914, 17.178], ["Au", 2.13, 4.329, 17.535], ["Au", 4.641, 5.698, 17.956], ["Au", 2.095, 7.117, 18.371], ["Au", 4.644, 8.529, 18.761], ["Au", 0.432, 0.868, 19.101], ["Au", 2.966, 2.287, 19.485], ["Au", 5.493, 3.68, 19.864], ["Au", 2.958, 5.081, 20.248], ["Au", 5.476, 6.483, 20.656], ["Au", 2.951, 7.9, 21.036], ["Au", 3.797, 0.245, 21.416], ["Au", 1.269, 1.646, 21.785], ["Au", 3.793, 3.052, 22.172], ["Au", 1.269, 4.453, 22.557]], "upper_crystal": {"fills_the_heights_above_A": 22.75, "vectors_A": [[-5.0514, 0.0, 0.0], [-1.6838, -9.0676, 0.0], [2.5257, 1.407, 0.3829]], "atoms_A": [["Au", 2.947, 2.267, 19.495]]}}, "run_times": ["r²SCAN relaxation between two leads, in our DFT code (86 atoms): 192 s on 32 vCPUs (AMD EPYC 9755).", "r²SCAN transmission in our DFT code (128 atoms): 3,202 s on 32 vCPUs (AMD EPYC 9755).", "PBEsol transmission in our DFT code (128 atoms): 2,468 s on 32 vCPUs (AMD EPYC).", "LAK transmission in our DFT code (128 atoms): 9,716 s on 32 vCPUs (Intel Xeon).", "PBEsol+SOC transmission in our DFT code (128 atoms): 506 s on one H100."]}